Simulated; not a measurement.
{"formula": "Y2Au2Ga3", "space_group": "C2/m", "property": "relaxed structure and formation energy", "method": {"name": "r²SCAN", "program": "our DFT code", "known_error": "On alloys and other crystals with few anions or none in our tests, it missed measured formation enthalpies by 0.05 eV per atom and volumes by 1.5% on average. Its competing phases and elements may have used any of our builds. Put on one zero, their energies agreed within 0.13 meV per atom in nine of ten, but about one magnetic run in fifty ended in another state."}, "notes": ["A learned potential took the relaxation's first steps, and DFT finished it. No distortion of lower symmetry was looked for, except any that an order of spins or orbitals brings, so the crystal may be unstable against one.", "The values with spin–orbit coupling rest on a further run, with no atom moved. All the others leave it out. In our tests on six compounds, our DFT code and VASP differed by 0.01 eV per atom on average in the coupling's effect on the formation energy.", "The hull is built from a list of measured and predicted phases of these elements, in the same method. Most of those were relaxed by a learned potential and then loosely by DFT, which in a few left the potential's cell as it was.", "In our tests the cohesive energies of 22 transition metals missed by 0.4 eV per atom on average, and a compound carries its elements' errors in proportion.", "The states at the Fermi level are averaged over about 0.1 eV.", "A label such as Ga1 counts that element's sites, in the structure's order.", "The formation energy is relative to hcp Y (ferromagnetic in r²SCAN, unlike the real metal; the moments lower that metal by about 40 meV per Y atom), fcc Au and α-Ga.", "Our list of phases has no other structure of this formula, so none was compared."], "values": {"formation_energy_eV_per_atom": -0.743, "energy_above_hull_meV_per_atom": 69, "cohesive_energy_eV_per_atom": 4.11, "band_gap_eV": 0.0, "states_at_fermi_level_per_eV_per_atom": 0.3, "unenhanced_sommerfeld_coefficient_mJ_per_K2_per_mol_of_atoms": 0.71, "density_g_per_cm3": 9.32, "volume_Å3_per_atom": 19.88, "magnetic_order": "none", "formation_energy_with_spin_orbit_eV_per_atom": -0.762, "band_gap_with_spin_orbit_eV": 0.0, "states_at_fermi_level_with_spin_orbit_per_eV_per_atom": 0.3, "dimensions_of_bonding": 3, "is_polar": false, "nearest_neighbours_Å": {"Ga–Ga": 2.54, "Au–Ga": 2.67, "Y–Au": 3.05}, "neighbours": {"Y": "5 Au (4 at 3.05 to 3.13 and 1 at 3.56 Å), 8 Ga at 3.07 to 3.47 Å and 2 Y at 3.61 Å", "Au": "5 Ga (1 at 2.67, 2 at 2.68 and 2 at 2.81 Å) and 5 Y (4 at 3.05 to 3.13 and 1 at 3.56 Å)", "Ga1": "2 Ga at 2.60 Å, 4 Au at 2.81 Å and 6 Y (4 at 3.34 and 2 at 3.40 Å)", "Ga2": "2 Ga at 2.54 and 2.60 Å, 3 Au (1 at 2.67 and 2 at 2.68 Å) and 5 Y (2 at 3.07, 2 at 3.21 and 1 at 3.47 Å)"}, "shortest_distances_of_other_pairs_Å": {"Au–Au": 3.58}, "lowest_mixture_of_other_formulas": [{"formula": "YAuGa", "space_group": "Imm2", "share_of_atoms": 0.643, "formation_energy_eV_per_atom": -0.921, "structure_is_by_analogy": true}, {"formula": "YAuGa3", "space_group": "I4mm", "share_of_atoms": 0.357, "formation_energy_eV_per_atom": -0.614, "structure_is_by_analogy": true}], "energy_above_that_mixture_meV_per_atom": 69}, "structure": {"cell": {"a": 10.517, "b": 4.342, "c": 6.64, "beta": 113.4}, "sites": [["Y", "4i", 0.3522, 0, 0.223], ["Au", "4i", 0.345, 0, 0.7546], ["Ga", "2a", 0, 0, 0], ["Ga", "4i", 0.0949, 0, 0.4268]], "relaxed_in": "r²SCAN", "before_relaxation": {"source": "a calculated one from the Alexandria database", "space_group": "C2/m", "cell": {"a": 10.603, "b": 4.376, "c": 6.705, "beta": 113.35}, "sites": [["Y", "4i", 0.3531, 0, 0.223], ["Au", "4i", 0.3445, 0, 0.7551], ["Ga", "2a", 0, 0, 0], ["Ga", "4i", 0.0956, 0, 0.4284]]}}, "notes_on_the_results": {"notes": ["No lower state came from starting with parallel spins."]}, "run_times": {"relaxation_and_ground_state": ["The learned potential PET-MAD, first guess at the structure, which DFT may not use (7 atoms): 12 s on 4 vCPUs (Intel Xeon).", "Our DFT code, r²SCAN single point, 4 runs (7 atoms): from 8 s (240 k-points, light settings) to 15 s (240 k-points, spin-polarised, light settings) on 4 vCPUs (AMD EPYC), summing to 43 s.", "Our DFT code, r²SCAN single point (7 atoms, 672 k-points): 9 s on 16 vCPUs (Intel Xeon).", "Our DFT code, r²SCAN relaxation, 2 runs (7 atoms): 11 s (288 k-points, 6 steps) and 16 s (672 k-points, 5 steps) on 16 vCPUs (Intel Xeon).", "Our DFT code, r²SCAN single point with band energies (7 atoms, 300 k-points, bands at 424 k-points): 16 s on 16 vCPUs (Intel Xeon).", "Our DFT code, r²SCAN single point with density of states (7 atoms, 144 k-points, 1,152-point k-mesh for the density of states): 9 s on 16 vCPUs (Intel Xeon).", "Our DFT code, r²SCAN+SOC single point with density of states (7 atoms, 144 k-points, 1,152-point k-mesh for the density of states): 30 s on 16 vCPUs (Intel Xeon).", "Together these used 28 vCPU-minutes."]}}